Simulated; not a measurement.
{"formula": "As2Se3", "space_group": "P2_1/c", "property": "a dopant's or impurity's charge states, levels and formation energy", "of": {"defect": "interstitial Cr"}, "series": ["Guests between the atoms in As2Se3 (P2_1/c)", "Cr between the atoms in different crystals"], "results": {"r²SCAN+rVV10": {"method": {"name": "r²SCAN+rVV10 supercell at one k-point, searched from several starting structures in PBEsol, with more supplied afterwards, corrected for its size, and set against HSE06's band edges, with the energies of the states that are stable or nearly so from a larger supercell of 120 atoms at four k-points", "program": "VASP 6.6.1 for the supercells and the alignment of the band edges, and our DFT code for the host's permittivities, gap in HSE06 and competing phases, with our own scripts for the search, the relaxations and the size correction", "known_error": "As it's run here, against 10 measured levels of interstitials (all in Si or Ge), this method was 0.08 eV off on average, or 7% of the gap (18% at worst), where guessing mid-gap is 27% off. Any that it didn't find in the gap (2) count as at its edge. That passed our mark. The tests of the method as it's run here weren't blind: the calculation, and our rules for which values count, were refined after results on those cases had been seen, though nothing was fitted to them. Formation energies were checked only for 8 interstitial 3d metals in Si, and were 0.43 eV (16%) from measured ones on average, and mostly too low.", "formation_energies": "They are VASP's, all shifted by under 0.01 eV, which is our DFT code's difference from it on single points at a charge of +2, each with its own elements. That is because VASP's PAW files here are lighter."}, "values": {"host_band_gap_in_HSE06_eV": 2.0, "stable_charges": [3, 2, 1, -1, -3], "further_charges_may_be_stable": true, "transition_levels": [{"charges": "+3/+2", "above_valence_band_eV": 0.04, "below_conduction_band_eV": 1.96}, {"charges": "+2/+1", "above_valence_band_eV": 1.12, "below_conduction_band_eV": 0.87}, {"charges": "+1/-1", "above_valence_band_eV": 1.19, "below_conduction_band_eV": 0.81}, {"charges": "-1/-3", "above_valence_band_eV": 1.88, "below_conduction_band_eV": 0.12}], "formation_energy_with_fermi_level_at_valence_band_top_eV": {"+4": 0.73, "+3": -0.16, "+2": -0.12, "+1": 1.0, "0": 2.43, "-1": 3.39, "-2": 5.36, "-3": 7.14, "-4": 9.42}, "formation_energy_with_fermi_level_in_mid_gap_eV": 1.88, "growth_for_these_energies": {"favours_the_defect": "most", "chemical_potentials_from_elements_at_0_K_eV": {"Cr": -1.8}, "in_equilibrium_with": ["elemental As", "solid CrAsSe₃ (structure by analogy)"]}, "unpaired_electrons": {"+3": 3, "+2": 4, "+1": null, "-1": 3, "-3": 3}}, "bader_charges": {"method": "Bader's partition of r²SCAN+rVV10's density in our DFT code, on VASP's structures and spins, in units of e. They are usually much smaller than formal charges.", "by_the_cell's_charge": {"+3": {"guest": 1.25, "nearest_neighbours": [{"element": "Se", "count": 6, "mean_charge": -0.42, "in_the_perfect_crystal": -0.34}]}, "+2": {"guest": 1.13, "nearest_neighbours": [{"element": "Se", "count": 6, "mean_charge": -0.44, "in_the_perfect_crystal": -0.34}]}, "+1": {"guest": 1.0, "nearest_neighbours": [{"element": "Se", "count": 6, "mean_charge": -0.44, "in_the_perfect_crystal": -0.34}]}, "−1": {"guest": 1.19, "nearest_neighbours": [{"element": "As", "count": 1, "mean_charge": -0.09, "in_the_perfect_crystal": 0.55}, {"element": "Se", "count": 4, "mean_charge": -0.51, "in_the_perfect_crystal": -0.35}]}, "−3": {"guest": 1.09, "nearest_neighbours": [{"element": "As", "count": 2, "mean_charge": -0.03, "in_the_perfect_crystal": 0.53}, {"element": "Se", "count": 4, "mean_charge": -0.56, "in_the_perfect_crystal": -0.35}]}}}, "second_code": {"method": "Our DFT code repeated the stable states in r²SCAN+rVV10 as single points on VASP's structures and spins, with its own PAW files and its own energies of the elements. It then searched each for a lower electronic state, with the spin free and the atoms held. The structures, the band edges, any change in a larger supercell and any hydrogen-like estimate are taken from the first calculation, so those aren't checked.", "levels_above_valence_band": {"(+3/+2)": {"VASP_eV": 0.04, "dft_eV": 0.05, "difference_as_percent_of_the_gap": 0.4}, "(+2/+1)": {"VASP_eV": 1.12, "dft_eV": 1.15, "difference_as_percent_of_the_gap": 1.1}, "(+1/−1)": {"VASP_eV": 1.19, "dft_eV": 1.19, "difference_as_percent_of_the_gap": -0.2}, "(−1/−3)": {"VASP_eV": 1.88, "dft_eV": 1.89, "difference_as_percent_of_the_gap": 0.8}}, "formation_energy_from_the_elements_in_mid_gap": {"VASP_eV": 0.08, "dft_eV": 0.08}, "search_by_charge": {"+3": "It found no state more than 0.05 eV lower.", "+2": "It found no state more than 0.05 eV lower.", "+1": "It found no state more than 0.05 eV lower.", "−1": "It found no state more than 0.05 eV lower.", "−3": "It found no state more than 0.05 eV lower."}}}, "HSE06": {"method": {"name": "HSE06 supercell at one k-point, with the atoms relaxed from where r²SCAN+rVV10 left them after a search in PBEsol, and also from where the other hybrid did, and from the structures that were supplied afterwards, and corrected for its size, with r²SCAN+rVV10's changes of energy in a larger supercell of 120 atoms at four k-points", "program": "Our DFT code, after the semilocal runs in VASP 6.6.1, with our own scripts for the search, the relaxations and the size correction", "known_error": "As it's run here, against 9 measured levels of interstitials (all in Si or Ge), this method was 0.13 eV off on average, or 12% of the gap (28% at worst), where guessing mid-gap is 26% off. Any that it didn't find in the gap (2) count as at its edge. That missed our pass mark, since it lacked over a fifth of the levels. It gave no value for 1 more. The tests of the method as it's run here weren't blind: the calculation, and our rules for which values count, were refined after results on those cases had been seen, though nothing was fitted to them."}, "values": {"host_band_gap_eV": 2.04, "stable_charges": [2, 1, -1, -2], "transition_levels": [{"charges": "+2/+1", "above_valence_band_eV": 1.27, "below_conduction_band_eV": 0.77}, {"charges": "+1/-1", "above_valence_band_eV": 1.31, "below_conduction_band_eV": 0.73}, {"charges": "-1/-2", "above_valence_band_eV": 2.0, "below_conduction_band_eV": 0.04}]}}, "DD-RSH-CAM": {"method": {"name": "DD-RSH-CAM supercell at one k-point, with the atoms relaxed from where r²SCAN+rVV10 left them after a search in PBEsol, and also from where the other hybrid did, and from the structures that were supplied afterwards, and corrected for its size, with r²SCAN+rVV10's changes of energy in a larger supercell of 120 atoms at four k-points", "program": "Our DFT code, after the semilocal runs in VASP 6.6.1, with our own scripts for the search, the relaxations and the size correction", "known_error": "As it's run here, against 9 measured levels of interstitials (all in Si or Ge), this method was 0.23 eV off on average, or 20% of the gap (54% at worst), and mostly too high, where guessing mid-gap is 26% off. Any that it didn't find in the gap (2) count as at its edge. That missed our pass mark, since it lacked over a fifth of the levels. It gave no value for 1 more. The tests of the method as it's run here weren't blind: the calculation, and our rules for which values count, were refined after results on those cases had been seen, though nothing was fitted to them."}, "values": {"host_band_gap_eV": 2.16, "stable_charges": [2, -1, -2], "further_charges_may_be_stable": true, "transition_levels": [{"charges": "+2/-1", "above_valence_band_eV": 1.49, "below_conduction_band_eV": 0.67}, {"charges": "-1/-2", "above_valence_band_eV": 1.83, "below_conduction_band_eV": 0.33}]}}}, "agreement": "The functionals r²SCAN+rVV10, HSE06 and DD-RSH-CAM agree that this defect can turn positive (a donor level) or negative (an acceptor level), but not on its charges: in r²SCAN+rVV10 it is stable at a charge of +3, +2, +1, −1 and −3; in HSE06 at +2, +1, −1 and −2; in DD-RSH-CAM at +2, −1 and −2. A level counts here however deep it is, and needn't dope the crystal. Further charges may be stable in r²SCAN+rVV10 and DD-RSH-CAM. Of the levels that can be compared, (−1/−2) differs most: HSE06 and DD-RSH-CAM put it 98% and 85% of the way up their gaps, and differ by 13% of the gap. These results aren't independent: they share the structures that were supplied, the hybrids otherwise start from r²SCAN+rVV10's structures and spins, or from each other's, and try no other charge, and r²SCAN+rVV10 takes HSE06's band edges.", "formation_energy_from_the_elements_in_mid_gap": {"about": "The guest comes from its element at 0 K, and any atom that it replaces returns to its own, so no compound limits their chemical potentials. The Fermi level is in the middle of HSE06's gap, and each method has its own lowest charge there. The elements have r²SCAN's structures and magnetic orders in each method, but for weak moments and moves worth under 0.05 eV, and any change that r²SCAN found in a larger supercell is added in each, unless the notes on HSE06 say otherwise. Unless it's noted otherwise, the r²SCAN and rev-vdW-DF2 values are VASP's, shifted by our DFT code's difference from it on single points in r²SCAN. The HSE06 value comes from the same code and supercells as its levels, with no dispersion forces. The rev-vdW-DF2 value comes from single points in VASP on r²SCAN's structures and spins, at each charge within 0.5 eV of the lowest in r²SCAN. HSE06's and rev-vdW-DF2's formation energies haven't been checked against measurements. HSE06's value rests on elemental Cr, and a hybrid is poorly suited to a magnetic metal.", "r²SCAN+rVV10": {"program": "VASP, shifted towards our DFT code", "charge": 2, "energy_eV": 0.08}, "HSE06": {"program": "our DFT code", "charge": 2, "energy_eV": -0.27, "by_charge_with_fermi_level_at_valence_band_top_eV": {"+2": -2.3, "+1": -1.03, "−1": 1.58, "−2": 3.59}}, "rev-vdW-DF2": {"program": "VASP, shifted towards our DFT code", "charge": 2, "energy_eV": 0.37}, "agreement": {"on_the_sign": "they disagree", "spread_eV": 0.64, "spread_as_percent_of_the_mean_size": 267}}, "explaining_quantities": {"about": "These are for the first supercell, and the charges that came out stable, except those whose energy is only an estimate. Each functional relaxes from the last one's structure, and stops once it's predicted to gain under 8 meV more (16 in r²SCAN, after its first step), so distances may be a few hundredths of an Å off its own minimum, or still the last one's. One k-point can split bonds that should be equal, by as much as 6% for a soft centre in a narrow gap, and so a splitting of that size doesn't show a real distortion. A guest's move off its site may be false too. Orbitals are Kohn–Sham ones at the supercell's one k-point, which misses the band edges, and count from that functional's own valence-band top with no correction for the cell's charge, so they aren't transition levels. The nearest atoms needn't all be bonded.", "host_band_edges_on_r²SCAN+rVV10's_structure_with_the_mean_potentials_aligned": {"r²SCAN+rVV10": {"valence_band_top_eV": 0.0, "conduction_band_bottom_eV": 1.48}, "HSE06": {"valence_band_top_eV": -0.25, "conduction_band_bottom_eV": 1.75}}, "host_static_permittivity_in_r²SCAN_principal_values": [7.4, 12.0, 14.9], "r²SCAN+rVV10": {"moments_and_shares": "within VASP's atomic spheres", "by_charge": {"+3": {"nearest_atoms_Å": {"Se": [2.54, 2.55, 2.59, 2.59, 2.65, 2.66]}, "largest_move_of_a_host_atom_Å": 0.26, "the_cell's_moment_μB": 3, "moment_on_the_guest_μB": 2.91, "highest_filled_orbital": {"eV": -0.22, "percent_on_the_guest": 0}, "lowest_empty_orbital": {"eV": 0.54, "percent_on_the_guest": 51}}, "+2": {"nearest_atoms_Å": {"Se": [2.57, 2.57, 2.59, 2.6, 2.82, 2.83]}, "largest_move_of_a_host_atom_Å": 0.2, "the_cell's_moment_μB": 4, "moment_on_the_guest_μB": 3.34, "highest_filled_orbital": {"eV": 0.33, "percent_on_the_guest": 55}, "lowest_empty_orbital": {"eV": 1.27, "percent_on_the_guest": 50}}, "+1": {"is_settled": false, "nearest_atoms_Å": {"Se": [2.62, 2.62, 2.64, 2.64, 2.8, 2.8]}, "largest_move_of_a_host_atom_Å": 0.16, "the_cell's_moment_μB": 5, "moment_on_the_guest_μB": 3.61, "highest_filled_orbital": {"eV": 1.21, "percent_on_the_guest": 54}, "lowest_empty_orbital": {"eV": 1.52, "percent_on_the_guest": 1}}, "-1": {"nearest_atoms_Å": {"Se": [2.43, 2.48, 2.49, 2.64], "As": [2.66]}, "largest_move_of_a_host_atom_Å": 2.64, "the_cell's_moment_μB": 3, "moment_on_the_guest_μB": 2.85, "highest_filled_orbital": {"eV": 0.37, "percent_on_the_guest": 7}, "lowest_empty_orbital": {"eV": 1.36, "percent_on_the_guest": 52}}, "-3": {"nearest_atoms_Å": {"Se": [2.45, 2.51, 2.54, 2.63], "As": [2.53, 2.63]}, "largest_move_of_a_host_atom_Å": 1.9, "the_cell's_moment_μB": 3, "moment_on_the_guest_μB": 2.83, "highest_filled_orbital": {"eV": 0.61, "percent_on_the_guest": 6}, "lowest_empty_orbital": {"eV": 1.58, "percent_on_the_guest": 18}}}}, "HSE06": {"moments_and_shares": "Hirshfeld's and Voronoi's, in our DFT code", "by_charge": {"+2": {"nearest_atoms_Å": {"Se": [2.58, 2.57, 2.59, 2.59, 2.86, 2.87]}, "largest_move_of_a_host_atom_Å": 0.19, "the_cell's_moment_μB": 4, "moment_on_the_guest_μB": 3.72, "highest_filled_orbital": {"eV": -0.04, "percent_on_the_guest": 22}, "lowest_empty_orbital": {"eV": 1.97, "percent_on_the_guest": 24}}, "+1": {"nearest_atoms_Å": {"Se": [2.65, 2.65, 2.65, 2.65, 2.83, 2.83]}, "largest_move_of_a_host_atom_Å": 0.17, "the_cell's_moment_μB": 5, "moment_on_the_guest_μB": 4.16, "highest_filled_orbital": {"eV": 1.24, "percent_on_the_guest": 45}, "lowest_empty_orbital": {"eV": 2.11, "percent_on_the_guest": 1}}, "-1": {"nearest_atoms_Å": {"Se": [2.43, 2.47, 2.48, 2.64], "As": [2.68]}, "largest_move_of_a_host_atom_Å": 2.65, "the_cell's_moment_μB": 3, "moment_on_the_guest_μB": 3.17, "highest_filled_orbital": {"eV": 0.45, "percent_on_the_guest": 4}, "lowest_empty_orbital": {"eV": 1.89, "percent_on_the_guest": 39}}, "-2": {"nearest_atoms_Å": {"Se": [2.49, 2.5, 2.55, 2.86], "As": [2.54, 3.08]}, "largest_move_of_a_host_atom_Å": 2.17, "the_cell's_moment_μB": 4, "moment_on_the_guest_μB": 3.65, "highest_filled_orbital": {"eV": 0.77, "percent_on_the_guest": 27}, "lowest_empty_orbital": {"eV": 2.09, "percent_on_the_guest": 1}}}}, "DD-RSH-CAM": {"moments_and_shares": "Hirshfeld's and Voronoi's, in our DFT code", "by_charge": {"+2": {"nearest_atoms_Å": {"Se": [2.62, 2.62, 2.63, 2.63, 2.89, 2.89]}, "largest_move_of_a_host_atom_Å": 0.18, "the_cell's_moment_μB": 4, "moment_on_the_guest_μB": 3.8, "highest_filled_orbital": {"eV": -0.21, "percent_on_the_guest": 3}, "lowest_empty_orbital": {"eV": 2.19, "percent_on_the_guest": 2}}, "-1": {"nearest_atoms_Å": {"Se": [2.46, 2.49, 2.51, 2.65], "As": [2.7]}, "largest_move_of_a_host_atom_Å": 2.67, "the_cell's_moment_μB": 3, "moment_on_the_guest_μB": 3.32, "highest_filled_orbital": {"eV": 0.43, "percent_on_the_guest": 3}, "lowest_empty_orbital": {"eV": 2.02, "percent_on_the_guest": 36}}, "-2": {"nearest_atoms_Å": {"Se": [2.52, 2.52, 2.55, 3.13], "As": [2.61]}, "largest_move_of_a_host_atom_Å": 2.31, "the_cell's_moment_μB": 4, "moment_on_the_guest_μB": 3.79, "highest_filled_orbital": {"eV": 0.5, "percent_on_the_guest": 8}, "lowest_empty_orbital": {"eV": 2.23, "percent_on_the_guest": 1}}}}}, "structure": {"host": {"relaxed_in": "r²SCAN+rVV10", "relaxed_by": "our DFT code", "cell": {"a": 4.322, "b": 9.996, "c": 12.807, "beta": 109.2}, "sites": [["As", "4e", 0.108, 0.1757, 0.4892], ["As", "4e", 0.3747, 0.1973, 0.7645], ["Se", "4e", 0.1281, 0.6193, 0.5974], ["Se", "4e", 0.3178, 0.0911, 0.3468], ["Se", "4e", 0.4401, 0.702, 0.3782]], "starting_structure": "a measured one from the Crystallography Open Database"}, "defect_in_r²SCAN+rVV10": {"supercell_vectors_Å": [[0.0, 9.996, 0.0], [0.104, 0.0, 12.094], [12.967, 0.0, 0.006]], "the_16_nearest_atoms_from_the_guest_by_charge_Å": {"+3": [["Se", 0.1, -2.07, -1.47], ["Se", -0.1, 2.08, 1.47], ["Se", 1.91, 1.15, -1.32], ["Se", -1.91, -1.15, 1.32], ["Se", -2.16, 1.15, -1.02], ["Se", 2.16, -1.15, 1.03], ["As", 0.32, 2.1, -2.99], ["As", -0.32, -2.1, 2.99], ["As", 1.58, -3.31, 0.13], ["As", -1.58, 3.31, -0.13], ["As", -2.64, -3.19, 0.12], ["As", 2.65, 3.18, -0.12], ["Se", -0.15, 4.19, -1.89], ["Se", 0.15, -4.2, 1.89], ["As", -1.81, 2.95, 3.28], ["As", 1.82, -2.95, -3.27]], "+2": [["Se", -0.17, 2.13, 1.43], ["Se", 0.18, -2.14, -1.41], ["Se", 1.94, 1.13, -1.29], ["Se", -1.94, -1.14, 1.31], ["Se", -2.28, 1.2, -1.15], ["Se", 2.28, -1.2, 1.17], ["As", 0.34, 2.05, -2.97], ["As", -0.34, -2.06, 2.98], ["As", -1.66, 3.31, -0.19], ["As", 1.67, -3.32, 0.21], ["As", 2.64, 3.18, -0.12], ["As", -2.65, -3.19, 0.14], ["Se", -0.15, 4.15, -1.9], ["Se", 0.15, -4.17, 1.92], ["As", 1.8, -2.98, -3.23], ["Se", -2.07, -0.93, -4.17]], "+1, not settled": [["Se", 0.18, -2.17, -1.46], ["Se", -0.18, 2.17, 1.47], ["Se", 1.99, 1.18, -1.27], ["Se", -1.99, -1.18, 1.27], ["Se", -2.24, 1.21, -1.15], ["Se", 2.25, -1.21, 1.16], ["As", 0.41, 2.01, -2.95], ["As", -0.41, -2.02, 2.95], ["As", -1.65, 3.33, -0.16], ["As", 1.65, -3.33, 0.17], ["As", -2.68, -3.24, 0.15], ["As", 2.68, 3.23, -0.14], ["Se", -0.13, 4.12, -1.89], ["Se", 0.13, -4.12, 1.9], ["Se", -2.08, -0.93, -4.16], ["Se", 2.08, 0.93, 4.17]], "-1": [["Se", 1.71, 0.72, 1.58], ["Se", -0.36, -2.22, 1.06], ["Se", 1.5, -1.08, -1.67], ["Se", -2.02, 0.81, 1.49], ["As", 0.51, 2.34, -1.17], ["Se", -2.55, -0.89, -1.68], ["As", 0.31, 0.14, -3.35], ["As", -1.75, -1.27, 2.75], ["As", 2.36, -1.29, 2.68], ["As", -3.92, 0.12, 0.05], ["Se", 2.86, 2.19, -1.56], ["Se", -2.69, 2.93, -1.32], ["Se", -0.5, 4.0, 1.71], ["Se", -0.35, -0.06, 4.39], ["As", 4.54, -0.13, 0.04], ["As", 0.95, 4.5, -0.14]], "-3": [["Se", -0.01, -1.49, 1.95], ["Se", 0.01, 1.57, -1.96], ["As", -1.31, 1.74, 1.29], ["Se", -1.94, -1.37, -0.91], ["As", 2.57, 0.57, -0.05], ["Se", 1.86, -1.42, -1.21], ["As", 0.47, -0.5, -3.02], ["As", -1.57, -0.13, 3.14], ["Se", 0.51, 3.11, 2.02], ["As", 2.61, 0.06, 3.25], ["Se", 3.99, -0.74, 1.47], ["As", -3.48, -0.7, -2.55], ["As", 1.79, 4.05, 0.01], ["Se", 2.26, -3.92, 1.17], ["Se", -4.42, -0.63, 1.43], ["As", -2.89, 3.74, 0.14]]}}}, "notes": {"on all the methods": ["Charges from +4 to −4 were calculated, in a supercell of 60 atoms whose images lie 10.0 Å apart. There, at one mean-value k-point, away from Γ, VASP relaxed 251 defect structures with PBEsol, and then, with r²SCAN+rVV10, the best at each charge that the defect held. A relaxation stops, often at its first step in the second functional, once it is predicted to gain under 4 meV more in the first or 8 meV in the second (16 after its first step), and that gain is counted. One that runs out of steps may have up to 50 meV left. The size correction (after Kumagai and Oba) uses a static permittivity of 7.4 to 14.9 by axis. Of the structures in PBEsol, 96 began from random places, at charges of +3, +2, +1, 0, −1, −2, −3 and −4, and 19 of these came to no usable end. Where PBEsol left other forms near the best there, the lowest few were relaxed in r²SCAN+rVV10 too. Last, six in PBEsol began from the best structure of a nearby charge. That stage, with its finds carried to nearby charges, lowered the first supercell's own state by 0.11 eV at −1, 0.54 eV at −2, 0.74 eV at −3 and 0.56 eV at −4. After all that, two more structures were supplied, since other runs of ours suggested a lower state or a further stable charge. At −1 there was one that we had reached by relaxations, at this charge or others, from a structure that our searches by DFT had found for another guest in this crystal. At 0 there was one that we had reached by relaxations, at this charge or others, in a further search of spins on some of the structures that this study had found in PBEsol. Each was relaxed in r²SCAN+rVV10 in the first supercell and, if it was sound there, in the larger one, which decides. That lowered r²SCAN+rVV10's own state by 0.08 eV at 0 and 0.38 eV at −1. Each form that we had reached so was also tried in PBEsol at any nearby charge where it seemed promising, and only the best were supplied.", "But for what was supplied, only its likeliest places and some random ones were calculated, so a lower one may have been missed.", "A guest that takes a host atom's site, and leaves that atom between the others, can count as this defect too, but the search often misses such forms. The values aren't compared with those of the two as separate defects, which may cost less.", "At a charge of −1 it has in effect taken one As's site in the first supercell, so the atom without a site is the host's.", "Only the nearest neighbours are listed, so longer bonds may be left out.", "Every value leaves out spin–orbit coupling, which in r²SCAN+rVV10 hardly changes the host's gap.", "The host was relaxed with its symmetry kept. On a coarser k-mesh that both codes took, VASP's gap with the supercell's PAW files differs from our DFT code's in HSE06 by −0.006 eV (−0.3%), and in DD-RSH-CAM by +0.011 eV (+0.5%).", "DD-RSH-CAM's share of exact exchange comes from the electronic permittivity in r²SCAN, and wasn't made self-consistent. Fitted to the screening in the random-phase approximation on r²SCAN's bands, its inverse range is 1.20 Å⁻¹.", "The search can still miss a lower structure. In 91 settled defects of a random sample, twelve further random starting structures at each charge that they held lowered the least energy at some Fermi level by over 0.1 eV in 11, in r²SCAN's first supercell. The median of those falls was 0.4 eV (17% of the gap), and the largest 1.9 eV. Counting unstable charges too, 27 of 424 states fell by over 0.1 eV. This record's values include no such further random structures.", "At a charge of −1, the stage with random starts replaced the search's earlier state, for a gain of under 0.5 eV. That earlier state didn't go on to any larger supercell or hybrid, where it could be the lower. ", "To scale any error here, 0.1 eV is 5% of this crystal's gap in HSE06. The tests and other runs of ours that the methods' notes cite mostly used earlier builds of the programs."], "on r²SCAN+rVV10": ["Aligned by the mean electrostatic potential, HSE06's valence-band top lies 0.25 eV below r²SCAN+rVV10's, and its conduction-band bottom 0.26 eV above r²SCAN+rVV10's, whose gap is 1.48 eV with the supercell's settings. Unless it is said below, a deep level stays put while those edges move, so its depth changes by that edge's shift.", "With r²SCAN+rVV10, VASP also relaxed the states that are stable or nearly so in a larger supercell, of 120 atoms whose images lie 15.7 Å apart, and corrected them likewise. That changed their energies by +0.12 eV at +3, +0.03 eV at +2, 0.00 eV at +1, −0.01 eV at 0, +0.05 eV at −1, −0.14 eV at −2 and −0.12 eV at −3. In that cell they and the perfect crystal were last relaxed with four k-points in place of one, which by itself changed their energies by up to 0.03 eV. One more state was run in that cell, but at a charge of 0, a carrier that was held in the first cell didn't stay localised there by our test, which can be too strict, so its energy is less sure. One more state was run in that cell, but at a charge of −4, a carrier that was held in the first cell didn't stay localised there by our test, which can be too strict, so its energy is less sure. The results include those changes, while the structures and the relaxation that follows a capture are the first cell's. Any other charge takes the change of the nearest one that was repeated. Counting from the valence-band top, the first cell alone gave (+3/+2) at 0.14 eV; (+2/+1) at 1.15 eV; (+1/−1) at 1.16 eV; (−1/−3) at 1.96 eV.", "The level (+1/−1) takes more than one electron at once (negative U), and there the charge 0 lies 0.24 eV higher. The level (−1/−3) takes more than one electron at once, but there the charge −2 lies 0.09 eV higher, so near that a negative U isn't shown.", "At a charge of +3, with three unpaired electrons and 86% of the atoms' spin on one Cr, it has 6 Se at 2.54 to 2.66 Å. At a charge of +2, with four unpaired electrons and 88% of the atoms' spin on one Cr, it has 6 Se at 2.57 to 2.83 Å. At a charge of +1, with five unpaired electrons and 86% of the atoms' spin on one Cr, it has 6 Se at 2.62 to 2.80 Å. At a charge of −1, with three unpaired electrons and 87% of the atoms' spin on one Cr, it has 4 Se at 2.43 to 2.64 Å and 1 As at 2.66 Å, and one As atom has moved 2.6 Å away from it. At a charge of −3, with three unpaired electrons and 88% of the atoms' spin on one Cr, it has 4 Se at 2.45 to 2.63 Å and 2 As at 2.53 to 2.63 Å, and one As atom has moved 1.9 Å off its site.", "From its element at 0 K, whatever else that would form, it costs 1.80 eV less.", "The following capture's numbers are only for information, and aren't settled, since a carrier didn't stay localised in the larger supercell. At a charge of 0 the defect can capture an electron from the conduction-band bottom, which frees 1.04 eV. The atoms then rearrange, by 32.7 amu^½ Å in mass-weighted distance, and give 0.68 eV to phonons, so the emission peaks at 0.36 eV. Of that relaxation, 0.07 eV is the correction for the cell's size, mostly for the ions' polarisation beyond it. The motion and its forces are only those within the cell. An atom moves by 1.5 Å or more, even to the nearest copy of the final structure. Any error in HSE06's gap passes into these energies. So this capture's relaxation may include a step from one well to another, which one pair of parabolas doesn't describe, and no phonon energy, Huang–Rhys factor, barrier or width is given. This capture is at the level (0/−1), 0.95 eV above the valence-band top and 1.04 eV below the conduction-band bottom. That isn't among the levels above, since the state at a charge of 0 misses being stable by 0.24 eV where it comes nearest. In that state, with two unpaired electrons and 82% of the atoms' spin on one Cr, it has 4 Se at 2.38 to 2.60 Å and 2 As at 2.51 Å, and one As atom has moved 1.0 Å away from it. The guest has a host atom's site at a charge of −1 but not at 0, so the zero-phonon line and any relaxation energy include that rearrangement, which a capture may not bring about.", "At a charge of +4, +2, 0, −2 and −4 at least one starting structure didn't settle, or moved atoms too far out for this cell, and is left out. Where Cr has a partly filled d or f shell, its levels are less sure, since r²SCAN misplaces such a shell. The spin isn't settled, since in the first supercell, with three unpaired electrons the charge of +1 lies only about 0.11 eV higher than with five. That near the valence-band top, and at so high a charge, (+3/+2) may not lie in the gap at all, given the error of the correction for the cell's size. That near the conduction-band bottom, and at so high a charge, (−1/−3) may not lie in the gap at all, given the error of the correction for the cell's size.", "With the Fermi level less than 0.06 eV above the valence-band top its energy is below zero, so it would form until it had pushed the Fermi level back.", "At a charge of +4 and −4, where it isn't stable, the last carriers may be the band's own, which only so small a cell holds near the defect. The size correction reaches 2.3 eV in the first supercell, so the energy at a charge of +4 is less sure. The level (+3/+2) lies inside r²SCAN's own valence band, and would leave the gap if it moved with that edge to HSE06's. The level (−1/−3) lies inside r²SCAN's own conduction band, and would leave the gap if it moved with that edge to HSE06's.", "The chemical potentials rest on energies at 0 K in r²SCAN+rVV10, by our DFT code, of the elements, the host and any competing phases, each relaxed within its symmetry and searched for lower magnetic states in small cells. Those phases were picked from lists of known and predicted crystals by earlier calculations and learned potentials' estimates, so one may have been missed. Unmeasured cells that seem to be only the host with a little of the guest weren't counted.", "The potentials depend on a compound of which our lists have no measured structure. If it isn't really so stable, the defect would usually cost less."], "on HSE06": ["Our DFT code then relaxed the perfect cell and 16 of the defect's structures in HSE06, on the same lattice but without dispersion forces. The perfect cell's atoms moved by up to 0.03 Å, which gained 0.11 eV, and the defect's structures were given the same moves beforehand. The valence-band top and the gap of 2.04 eV are HSE06's by our DFT code for the crystal's own cell, whose atoms were relaxed likewise, but on a k-mesh and with its symmetry kept. That widened the gap by 0.04 eV.", "At each structure's end our DFT code searched for a lower electronic state, with the net spin free. The atoms were held in that search, so it can miss a state that is lower only once they have moved. For the states that count it found none more than 0.03 eV lower.", "At a charge of −2 the defect was also relaxed from the structure and spin that it has in DD-RSH-CAM, which gave no clearly lower state that it holds tightly. Last, this hybrid relaxed the defect straight from each supplied structure. At −1 that gave the state that counts, whose gain on relaxing is from there. At 0 that gave no clearly lower state that is counted.", "With r²SCAN+rVV10, VASP also relaxed the states that are stable or nearly so in a larger supercell, of 120 atoms whose images lie 15.7 Å apart, and corrected them likewise. That changed their energies by +0.12 eV at +3, +0.03 eV at +2, 0.00 eV at +1, −0.01 eV at 0, +0.05 eV at −1, −0.14 eV at −2 and −0.12 eV at −3. In that cell they and the perfect crystal were last relaxed with four k-points in place of one, which by itself changed their energies by up to 0.03 eV. One more state was run in that cell, but at a charge of 0, a carrier that was held in the first cell didn't stay localised there by our test, which can be too strict, so its energy is less sure. One more state was run in that cell, but at a charge of −4, a carrier that was held in the first cell didn't stay localised there by our test, which can be too strict, so its energy is less sure. HSE06 wasn't run in that cell, and its energies at those charges are given the same changes. Any other charge takes the change of the nearest one that was repeated. But the hybrid's state takes −0.03 eV at 0 instead, which is r²SCAN+rVV10's change for another of its structures or spins.", "As the Fermi level rises through the gap, the defect's charge goes from +2 to +1, then −1, then −2. (+2/+1) lies 1.27 eV above the valence-band top and 0.77 eV below the conduction-band bottom. (+1/−1) lies 1.31 eV above the valence-band top and 0.73 eV below the conduction-band bottom. It takes more than one electron at once (negative U), and there the charge 0 lies 0.47 eV higher. (−1/−2) lies 2.00 eV above the valence-band top and 0.04 eV below the conduction-band bottom.", "Counting from the valence-band top, the study from r²SCAN+rVV10's energies, in HSE06's gap of 2.00 eV on r²SCAN's structure, has (+3/+2) at 0.04 eV; (+2/+1) at 1.12 eV; (+1/−1) at 1.19 eV; (−1/−3) at 1.87 eV.", "At a charge of +2, with four unpaired electrons and 91% of the atoms' spin on one Cr, it has 6 Se at 2.57 to 2.87 Å. At a charge of +1, with five unpaired electrons and 83% of the atoms' spin on one Cr, it has 6 Se at 2.65 to 2.83 Å. At a charge of −1, with three unpaired electrons and 89% of the atoms' spin on one Cr, it has 4 Se at 2.43 to 2.64 Å and 1 As at 2.68 Å, and one As atom has moved 2.7 Å away from it. At a charge of −2, with four unpaired electrons and 91% of the atoms' spin on one Cr, it has 4 Se at 2.49 to 2.86 Å and 1 As at 2.54 Å, and one As atom has moved 2.2 Å off its site.", "The defect's own relaxation in HSE06 gained 0.05 eV at +4, 0.03 eV at +3, 0.03 eV at +2, 0.02 eV at +1, 0.04 eV at 0, 0.02 eV at −1, 0.24 eV at −2, 0.04 eV at −3 and 0.09 eV at −4.", "The following capture's numbers are only for information, and aren't settled, since one of its two states isn't counted as stable. At a charge of 0 the defect can capture an electron from the conduction-band bottom, which frees 1.20 eV. The atoms then rearrange, by 38.4 amu^½ Å in mass-weighted distance, and give 1.29 eV to phonons, which is more than that, so it gives off no light. Of that relaxation, 0.02 eV is the correction for the cell's size, mostly for the ions' polarisation beyond it. The motion and its forces are only those within the cell. An atom moves by 1.5 Å or more, even to the nearest copy of the final structure. Any error in HSE06's gap passes into these energies. So this capture's relaxation may include a step from one well to another, which one pair of parabolas doesn't describe, and no phonon energy, Huang–Rhys factor, barrier or width is given. This capture is at the level (0/−1), 0.84 eV above the valence-band top and 1.20 eV below the conduction-band bottom. That isn't among the levels above, since the state at a charge of 0 misses being stable by 0.47 eV where it comes nearest. In that state, with four unpaired electrons and 91% of the atoms' spin on one Cr, it has 6 Se at 2.56 to 2.83 Å. The guest has a host atom's site at a charge of −1 but not at 0, so the zero-phonon line and any relaxation energy include that rearrangement, which a capture may not bring about.", "At a charge of +4, +2, 0, −2 and −4 at least one starting structure didn't settle, or moved atoms too far out for this cell, and is left out. Where Cr has a partly filled d or f shell, its levels are less sure, since its starting structures and spins come mostly from semilocal functionals, and a hybrid too can misplace such a shell. That near the conduction-band bottom, and at so high a charge, (−1/−2) may not lie in the gap at all, given the error of the correction for the cell's size."], "on DD-RSH-CAM": ["Our DFT code then relaxed the perfect cell and 16 of the defect's structures in DD-RSH-CAM, on the same lattice but without dispersion forces. The perfect cell's atoms moved by up to 0.03 Å, which gained 0.12 eV, and the defect's structures were given the same moves beforehand. The valence-band top and the gap of 2.16 eV are DD-RSH-CAM's by our DFT code for the crystal's own cell, whose atoms were relaxed likewise, but on a k-mesh and with its symmetry kept. That widened the gap by 0.04 eV. DD-RSH-CAM's share of exact exchange falls from 100% at short range to 11% at long range, which is the inverse of the crystal's electronic permittivity, and is half way between at 0.4 Å.", "At each structure's end our DFT code searched for a lower electronic state, with the net spin free. The atoms were held in that search, so it can miss a state that is lower only once they have moved. For the states that count it found none more than 0.03 eV lower.", "At a charge of −2 the defect was also relaxed from the structure and spin that it has in HSE06, which gave no clearly lower state that it holds tightly. Last, this hybrid relaxed the defect straight from each supplied structure. At −1 that gave the state that counts, whose gain on relaxing is from there. At 0 that gave no clearly lower state that is counted.", "With r²SCAN+rVV10, VASP also relaxed the states that are stable or nearly so in a larger supercell, of 120 atoms whose images lie 15.7 Å apart, and corrected them likewise. That changed their energies by +0.12 eV at +3, +0.03 eV at +2, 0.00 eV at +1, −0.01 eV at 0, +0.05 eV at −1, −0.14 eV at −2 and −0.12 eV at −3. In that cell they and the perfect crystal were last relaxed with four k-points in place of one, which by itself changed their energies by up to 0.03 eV. One more state was run in that cell, but at a charge of 0, a carrier that was held in the first cell didn't stay localised there by our test, which can be too strict, so its energy is less sure. One more state was run in that cell, but at a charge of −4, a carrier that was held in the first cell didn't stay localised there by our test, which can be too strict, so its energy is less sure. DD-RSH-CAM wasn't run in that cell, and its energies at those charges are given the same changes. Any other charge takes the change of the nearest one that was repeated. But the hybrid's state takes −0.03 eV at 0 instead, which is r²SCAN+rVV10's change for another of its structures or spins.", "As the Fermi level rises through the gap, the defect's charge goes from +2 to −1, then −2. (+2/−1) lies 1.49 eV above the valence-band top and 0.67 eV below the conduction-band bottom. It takes more than one electron at once (negative U), and there the charge +1 lies 0.04 eV higher and 0 lies 0.21 eV higher. (−1/−2) lies 1.83 eV above the valence-band top and 0.33 eV below the conduction-band bottom.", "Counting from the valence-band top, the study from r²SCAN+rVV10's energies, in HSE06's gap of 2.0 eV, has (+3/+2) at 0.04 eV; (+2/+1) at 1.12 eV; (+1/−1) at 1.19 eV; (−1/−3) at 1.87 eV. That puts (+3/+2) 1.96 eV, (+2/+1) 0.87 eV, (+1/−1) 0.81 eV and (−1/−3) 0.12 eV below HSE06's conduction-band bottom.", "At a charge of +2, with four unpaired electrons and 94% of the atoms' spin on one Cr, it has 6 Se at 2.62 to 2.89 Å. At a charge of −1, with three unpaired electrons and 87% of the atoms' spin on one Cr, it has 4 Se at 2.46 to 2.65 Å and 1 As at 2.70 Å, and one As atom has moved 2.7 Å away from it. At a charge of −2, with four unpaired electrons and 94% of the atoms' spin on one Cr, it has 3 Se at 2.52 to 2.55 Å and 1 As at 2.61 Å, and one As atom has moved 2.3 Å away from it.", "The defect's own relaxation in DD-RSH-CAM gained 0.05 eV at +4, 0.02 eV at +3, 0.05 eV at +2, 0.05 eV at +1, 0.05 eV at 0, 0.03 eV at −1, 0.46 eV at −2, 0.09 eV at −3 and 0.13 eV at −4.", "The following capture's numbers are only for information, and aren't settled, since one of its two states isn't counted as stable. At a charge of −1 the defect can capture a hole from the valence-band top, which frees 1.27 eV. The atoms then rearrange, by 38.7 amu^½ Å in mass-weighted distance, and give 0.49 eV to phonons, so the emission peaks at 0.78 eV. Of that relaxation, 0.03 eV is the correction for the cell's size, mostly for the ions' polarisation beyond it. The motion and its forces are only those within the cell. An atom moves by 1.5 Å or more, even to the nearest copy of the final structure. Any error in DD-RSH-CAM's gap passes into these energies. So this capture's relaxation may include a step from one well to another, which one pair of parabolas doesn't describe, and no phonon energy, Huang–Rhys factor, barrier or width is given. The two charges' structures weren't found in matching places and orientations, and copies that are alike in the crystal can differ in energy in this supercell at its one k-point. So the final state was relaxed again from its copy nearest the initial structure, and ended 0.11 eV lower. The relaxation above is to the state as first found, and is unsure by at least that difference, which is 22% of it. This capture is at the level (0/−1), 1.27 eV above the valence-band top and 0.88 eV below the conduction-band bottom. That isn't among the levels above, since the state at a charge of 0 misses being stable by 0.21 eV where it comes nearest. In that state, with four unpaired electrons and 93% of the atoms' spin on one Cr, it has 6 Se at 2.59 to 2.85 Å. The guest has a host atom's site at a charge of −1 but not at 0, so the zero-phonon line and any relaxation energy include that rearrangement, which a capture may not bring about.", "At a charge of +4, +2, 0, −2 and −4 at least one starting structure didn't settle, or moved atoms too far out for this cell, and is left out. Where Cr has a partly filled d or f shell, its levels are less sure, since its starting structures and spins come mostly from semilocal functionals, and a hybrid too can misplace such a shell.", "At a charge of −2 it has pushed one As so far that it may have taken that atom's site, and left that atom as the interstitial. The two may then cost less apart."]}, "run_times": ["HSE06 single point, with a search for lower states, in our DFT code (60 atoms): 657 s on 8 vCPUs (AMD EPYC).", "HSE06 relaxation, with a search for lower states, in our DFT code, 16 runs (60 to 61 atoms): 771 to 6,848 s each on 8 vCPUs (AMD EPYC, Intel Xeon).", "HSE06 band edges of the host in our DFT code, 2 runs (20 atoms): 71 to 85 s each on 16 vCPUs (AMD EPYC, Intel Xeon).", "HSE06 relaxation of the host's own cell in our DFT code (20 atoms): 133 s on 8 vCPUs (Intel Xeon).", "DD-RSH-CAM single point, with a search for lower states, in our DFT code (60 atoms): 816 s on 8 vCPUs (Intel Xeon).", "DD-RSH-CAM relaxation, with a search for lower states, in our DFT code, 16 runs (60 to 61 atoms): 756 to 15,459 s each on 8 vCPUs (AMD EPYC, Intel Xeon).", "DD-RSH-CAM band edges of the host in our DFT code, 2 runs (20 atoms): 46 to 106 s each on 16 vCPUs (AMD EPYC, Intel Xeon).", "DD-RSH-CAM relaxation of the host's own cell in our DFT code (20 atoms): 84 s on 8 vCPUs (AMD EPYC).", "HSE06 relaxation, with a search for lower states, in our DFT code, 3 runs (61 atoms): 26 to 32 s each on one H100.", "HSE06 single point, with a search for lower states, in our DFT code (61 atoms): 18 s on one H100.", "DD-RSH-CAM relaxation, with a search for lower states, in our DFT code, 3 runs (61 atoms): 42 to 66 s each on one H100.", "DD-RSH-CAM single point, with a search for lower states, in our DFT code (61 atoms): 30 s on one H100.", "HSE06 single point of a reference in our DFT code (2 atoms): 29 s on 8 vCPUs (AMD EPYC).", "r²SCAN+rVV10 single point, with a search for lower states, in our DFT code, 6 runs (60 to 61 atoms): 71 to 332 s each on 8 vCPUs (AMD EPYC, Intel Xeon).", "r²SCAN+rVV10 single point of a reference in our DFT code (2 atoms): 6 s on 8 vCPUs (AMD EPYC)."]}